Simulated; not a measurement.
{"formula": "TiP2O6F2", "space_group": "P-3m1", "property": "Seebeck coefficient against doping and temperature", "of": {"carriers": "electrons"}, "method": {"name": "Boltzmann equation at a constant relaxation time, on r²SCAN's bands with spin–orbit coupling and without rVV10", "program": "The DFT code and BoltzTraP2 26.3.1", "known_error": "In our only tests with gaps over 1 eV in r²SCAN, on three oxides and TiCoSb, whose gaps reach 2.2 eV, it fell short of all 14 measured coefficients, typically by a third."}, "notes": ["BoltzTraP2 interpolated the bands from 54 k-points that symmetry leaves distinct, and misses further points near the edges by about 1 meV.", "Each mass is that of one parabolic band with as many electrons and the same conductivity or Seebeck coefficient.", "While one sign of carrier conducts, the coefficient depends on how the relaxation time changes with energy, and not on its length. The second set of values has scattering in proportion to the density of states, which in doped crystals missed measurements by more, nearly always falling short, and sometimes had the wrong sign.", "Doping only moves the Fermi level in the static crystal's bands, which is crude at 10²¹ per cm³. Phonon drag and polarons are left out, and whether the crystal can be so doped or so heated isn't calculated.", "The remaining notes are on the crystal's structure and ground state.", "The gap in r²SCAN+rVV10 is typically 20 to 30% too narrow, by our tests."], "caution": "Some of these results are doubtful; see the notes after them.", "structure": {"cell": {"a": 5.239, "c": 5.78}, "sites": [["Ti", "1a", 0, 0, 0], ["P", "2d", "1/3", "2/3", 0.2616], ["O", "6i", 0.173, 0.827, 0.1934], ["F", "2d", "1/3", "2/3", 0.5293]], "relaxed_in": "r²SCAN+rVV10", "starting_structure": "a calculated one, made by putting other elements into a structure from the Materials Project or the Crystallography Open Database and relaxing it with the learned potential PET-OMat"}, "values": {"net_doping_per_cm3": [1e+18, 1e+19, 1e+20, 1e+21], "seebeck_coefficient_microvolt_per_K": {"300 K": [-613, -416, -222, -68], "600 K": [-716, -518, -324, -162], "900 K": [-794, -596, -400, -220]}, "seebeck_coefficient_with_scattering_by_density_of_states_microvolt_per_K": {"300 K": [-562, -366, -181, -23], "600 K": [-650, -452, -256, -75], "900 K": [-708, -510, -313, -128]}, "seebeck_coefficient_by_axis_microvolt_per_K": {"a": {"300 K": [-614, -417, -223, -69], "600 K": [-717, -519, -324, -162], "900 K": [-795, -597, -401, -221]}, "c": {"300 K": [-549, -351, -158, -15], "600 K": [-633, -435, -239, -74], "900 K": [-700, -502, -305, -127]}}, "conductivity_over_relaxation_time_1e18_per_ohm_m_s": {"300 K": [0.016, 0.16, 1.6, 12], "600 K": [0.013, 0.13, 1.3, 11], "900 K": [0.01, 0.1, 1.0, 9.3]}, "conductivity_over_relaxation_time_by_axis_1e18_per_ohm_m_s": {"a": {"300 K": [0.024, 0.24, 2.3, 18], "600 K": [0.019, 0.19, 1.9, 16], "900 K": [0.015, 0.15, 1.5, 14]}, "c": {"300 K": [0.0009, 0.0088, 0.073, 0.23], "600 K": [0.0004, 0.004, 0.037, 0.18], "900 K": [0.00021, 0.0021, 0.02, 0.13]}}, "fermi_level_above_the_conduction_band_bottom_eV": {"300 K": [-0.12, -0.06, 0.0, 0.12], "600 K": [-0.3, -0.19, -0.06, 0.09], "900 K": [-0.52, -0.34, -0.16, 0.04]}, "conductivity_mass_in_electron_masses": {"300 K": [1.8, 1.8, 1.8, 2.3], "600 K": [2.2, 2.2, 2.2, 2.6], "900 K": [2.7, 2.7, 2.8, 3.0]}, "seebeck_mass_in_electron_masses": {"300 K": [2.5, 2.5, 2.5, 2.3], "600 K": [2.8, 2.8, 2.9, 3.4], "900 K": [3.4, 3.4, 3.5, 3.8]}, "highest_power_factor_over_relaxation_time_1e10_W_per_m_K2_s": {"300 K": 8.5, "600 K": 28, "900 K": 45}, "doping_at_that_power_factor_per_cm3": {"300 K": 2e+20, "600 K": 1e+21, "900 K": 1e+21}, "seebeck_coefficient_at_that_power_factor_microvolt_per_K": {"300 K": -164, "600 K": -162, "900 K": -220}, "gap_of_these_bands_eV": 2.8}, "ground_state": {"method": "r²SCAN+rVV10", "program": "dft", "energy_above_hull_meV_per_atom": 0, "magnetic_order": "none"}, "notes_on_the_results": {"notes": ["The bands have a gap of 2.80 eV, against a gap of 2.80 eV without spin–orbit coupling.", "Within 0.3 eV of their bottom, the conduction bands have minima at Γ (one valley), at L (3 valleys, 0.22 eV higher) and at A (one valley, 0.30 eV higher). Valleys with a barrier of under 15 meV between them count as one.", "The values without an axis are for grains of all orientations side by side. It can conduct under 5% as well along c as it does at best, so the coefficient there is of little use.", "The highest power factor is sought among the dopings of 10¹⁷ to 10²¹ per cm³ that give the coefficient the carriers' own sign, and leave the Fermi level within 0.5 eV of the gap. At 600 and 900 K it is still rising at one of those limits."]}, "run_times": {"this_property": ["r²SCAN single point, 2 runs (11 atoms): 7 s (100 k-points) and 10 s (336 k-points) on 4 vCPUs (Intel Xeon).", "r²SCAN single point with band energies, 2 runs (11 atoms, 100 k-points): 6 s (bands at 4 k-points) and 12 s (bands at 78 k-points) on 4 vCPUs (Intel Xeon).", "r²SCAN+SOC single point with band energies, 2 runs (11 atoms, 100 k-points): 9 s (bands at 32 k-points) and 11 s (bands at 42 k-points) on 16 vCPUs (Intel Xeon).", "BoltzTraP2, band interpolation and Boltzmann transport (11 atoms, 7 bands, 54 irreducible k-points): 6 s on 4 vCPUs (AMD EPYC).", "BoltzTraP2, band interpolation and search for valleys (11 atoms, 7 bands, 54 irreducible k-points): 3 s on 4 vCPUs (AMD EPYC).", "Together these used 8.3 vCPU-minutes."]}}